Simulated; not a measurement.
{"formula": "ScZr2TiBi2", "space_group": "I4mm", "property": "electric field gradients and quadrupole couplings", "method": {"name": "r²SCAN", "program": "dft", "known_error": "In our tests on 74 crystals, none a known magnet or with a U, 83 quadrupole couplings lay typically 10% from the measured ones, but small ones can be far off, and in four salts with nearly degenerate d orbitals Fe's Mössbauer splittings were mostly 1.6 to 3 times too large."}, "notes": ["The gradients are for atoms at rest. Vzz is the tensor's principal value of largest size. A coupling is the size of eQVzz/h, for the isotope's tabulated quadrupole moment Q (Stone, IAEA, INDC(NDS)-0833, 2021, and for Bi arXiv:2503.19488). A site's number counts its element's sites in the structure's order. The gradients are calculated with harder PAW data than usual, which can change the gradients at elements other than Bi by about a tenth.", "Spin–orbit coupling is left out, which can move the gradients at and beside Bi. In our tests it moved some heavy elements' by next to nothing, and Bi's in Bi₂Se₃ by over half.", "The gradients are those of the magnetic state, whose order, uneven filling of the orbitals or slight distortion can give a site a gradient or an asymmetry that the structure's symmetry forbids. Where it makes a site's atoms differ, the largest is given. An NQR line leaves out the hyperfine field of that order, which would split it.", "The remaining notes are on the crystal's structure and ground state.", "r²SCAN can give a metal moments that are too large, or that the real one lacks, and can choose the wrong order."], "caution": "Some of these results are doubtful; see the notes after them.", "values": {"sites": {"Sc": {"Vzz_1e21_V_per_m2": -3.51, "asymmetry": 0.06, "isotope": "45Sc", "quadrupole_coupling_size_MHz": 18.7, "highest_NQR_line_MHz": 4.0}, "Zr": {"Vzz_1e21_V_per_m2": -6.73, "asymmetry": 0.31, "isotope": "91Zr", "quadrupole_coupling_size_MHz": 28.6, "highest_NQR_line_MHz": 8.44}, "Ti": {"Vzz_1e21_V_per_m2": -2.52, "asymmetry": 0.09, "isotope": "49Ti", "quadrupole_coupling_size_MHz": 15.1, "highest_NQR_line_MHz": 3.23}, "Bi1": {"Vzz_1e21_V_per_m2": 5.28, "asymmetry": 0.12, "Vzz_axis": "along c (towards a neighbouring Ti)", "isotope": "209Bi", "quadrupole_coupling_size_MHz": 53.9, "highest_NQR_line_MHz": 8.96}, "Bi2": {"Vzz_1e21_V_per_m2": -15.6, "asymmetry": 0.07, "Vzz_axis": "along c (towards a neighbouring Sc)", "isotope": "209Bi", "quadrupole_coupling_size_MHz": 159, "highest_NQR_line_MHz": 26.6}}}, "structure": {"cell": {"a": 4.269, "c": 15.657}, "sites": [["Sc", "2a", 0, 0, 0], ["Zr", "4b", 0, 0.5, 0.172], ["Ti", "2a", 0, 0, 0.3266], ["Bi", "2a", 0, 0, 0.5225], ["Bi", "2a", 0, 0, 0.8144]], "relaxed_in": "r²SCAN", "starting_structure": "a calculated one from the Open Quantum Materials Database"}, "ground_state": {"method": "r²SCAN", "program": "dft", "energy_above_hull_meV_per_atom": 85, "magnetic_order": "antiferromagnetic"}, "notes_on_the_results": {"notes": ["By Löwdin's projections, Bi1's p orbital along the axis of Vzz holds 1.33 electrons, and the two across it 1.32 each on average; Bi2's p orbital along the axis of Vzz holds 1.33 electrons, and the two across it 1.29 each on average. These counts move charge from anions to cations, so they compare only between sites with like neighbours, and to about 0.03 electron. In our tests an imbalance of under 0.2 electron followed the gradient poorly.", "At Sc, Zr and Ti, a coarser mesh of k-points may change the gradient by up to a quarter, or by 0.04 × 10²¹ V/m² where it is small."]}, "run_times": {"this_property": ["r²SCAN single point with electric field gradients, 2 runs (12 atoms, spin-polarised, 800 eV cutoff): 2.5 min (320 k-points) and 3.1 min (672 k-points) on 16 vCPUs (AMD EPYC).", "r²SCAN single point (12 atoms, 320 k-points, spin-polarised): 93 s on 16 vCPUs (AMD EPYC).", "Together these used 1.9 vCPU-hours."]}}